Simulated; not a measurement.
{"formula": "Fe7Ni2", "space_group": "P-3m1", "property": "magnetic ground state among collinear orders", "method": {"name": "r²SCAN", "program": "dft", "known_error": "On metals of V to Ni other than oxides and halides in our tests, it told rightly whether a magnet has a net moment or is an antiferromagnet in 82 of 96, made strong magnets' net moments 14% too large on average, and gave moments to 13 of 22 that have no magnetic order. Its competing phases and elements may have used one too. Put on one zero, their energies agreed within 0.13 meV per atom in nine of ten, but about one magnetic run in fifty ended in another state."}, "notes": ["The moments are spins alone, and a site's is that within a sphere whose radius is about 0.4 of its atom's shortest bond.", "A label such as Fe1 counts that element's sites, in the structure's order.", "Moments that are too large can reverse the polarisation's sign, as they do in iron.", "r²SCAN puts the magnetic metals Cr, Fe and Co too low in energy beside many of their compounds, so one that has been made can seem unstable, most of all where that element is among its competing phases.", "In our tests r²SCAN made most magnetic metals' net moments too large, a few by over half. A weak moment can be several times too large, and even a large one may not be real."], "caution": "Some of these results are doubtful; see the notes after them.", "structure": {"cell": {"a": 4.035, "c": 7.409}, "sites": [["Fe", "1a", 0, 0, 0], ["Fe", "2c", 0, 0, 0.3336], ["Fe", "2d", "1/3", "2/3", 0.1104], ["Fe", "2d", "1/3", "2/3", 0.4446], ["Ni", "2d", "1/3", "2/3", 0.7794]], "relaxed_in": "r²SCAN", "starting_structure": "a calculated one from the Open Quantum Materials Database"}, "values": {"magnetic_order": "ferromagnetic", "kind_of_order_is_decided_in_this_method": true, "net_moment_μB_per_formula_unit": 21.37, "magnetisation_T": 2.38, "site_moments_μB": {"Fe1": 2.59, "Fe2": 2.99, "Fe3": 3.02, "Fe4": 2.79, "Ni": 1.07}, "spin_polarisation_at_fermi_level_percent": -52, "list_of_orders": [{"order": "parallel spins", "energy_meV_per_magnetic_atom": 0}, {"order": "spins opposed in none of the Fe3–Ni pairs at 2.45 Å, all of the Fe2–Fe2 pairs at 2.47 Å, none of the Fe1–Fe2 pairs at 2.47 Å, none of the Fe3–Ni pairs at 2.47 Å and none of the Fe3–Fe4 pairs at 2.47 Å", "energy_meV_per_magnetic_atom": 125}, {"order": "spins opposed in none of the Fe3–Ni pairs at 2.45 Å, none of the Fe2–Fe2 pairs at 2.47 Å, all of the Fe1–Fe2 pairs at 2.47 Å, none of the Fe3–Ni pairs at 2.47 Å and none of the Fe3–Fe4 pairs at 2.47 Å", "energy_meV_per_magnetic_atom": 168}, {"order": "spins opposed in all of the Fe3–Ni pairs at 2.45 Å, none of the Fe2–Fe2 pairs at 2.47 Å, all of the Fe1–Fe2 pairs at 2.47 Å, all of the Fe3–Ni pairs at 2.47 Å and all of the Fe3–Fe4 pairs at 2.47 Å (0.3 μB on Ni)", "energy_meV_per_magnetic_atom": 171}]}, "ground_state": {"method": "r²SCAN", "program": "dft", "energy_above_hull_meV_per_atom": 24}, "notes_on_the_results": {"notes": ["By their coarse meshes of k-points, the list's energies can be several meV off.", "The polarisation is averaged over about 0.1 eV, and is negative since it favours the minority spin.", "This is the lowest state found from 42 collinear starts. The list's distances and energies, per Fe or Ni atom, are from rougher runs with fewer k-points, on the structure relaxed from parallel spins. With the two compared states relaxed and with the full k-points, the best other state lies 119 meV per Fe or Ni atom higher. The list leaves out further states, from +170 up."]}}